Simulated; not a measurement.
{"formula": "HfSnSi2O7", "space_group": "C2", "property": "point defect", "of": {"defect": "Sb on Sn's site"}, "method": {"name": "HSE06 supercell at one k-point, with the atoms held where r²SCAN left them after a search in PBEsol, and corrected for its size", "program": "VASP 6.6.1, with our DFT code for the band gap and the permittivities, and pydefect 0.10.1 for the correction"}, "notes": ["Charges from +1 to −1 were calculated, in a supercell of 88 atoms whose images lie 10.6 Å apart. There, at one mean-value k-point, away from Γ, VASP relaxed eleven defect structures with PBEsol, and then, with r²SCAN, the best at each charge that the defect held. A relaxation stops, often at its first step in the second functional, once it is predicted to gain under 4 meV more in the first or 8 meV in the second, and that gain is counted. One that runs out of steps may have up to 50 meV left. The size correction (after Kumagai and Oba) uses a static permittivity of 11 to 68 by axis.", "Only the nearest neighbours are listed, so longer bonds may be left out.", "The remaining notes are on the crystal's structure and ground state.", "The gap in r²SCAN is typically 20 to 30% too narrow, by our tests."], "caution": "Some of these results are doubtful; see the notes after them.", "structure": {"cell": {"a": 7.013, "b": 8.667, "c": 4.661, "beta": 100.49}, "sites": [["Hf", "2a", 0, 0, 0], ["Sn", "2a", 0, 0.3931, 0], ["Si", "4c", 0.2111, 0.6812, 0.428], ["O", "2b", 0, 0.6268, 0.5], ["O", "4c", 0.1373, 0.1926, 0.2632], ["O", "4c", 0.1808, 0.8404, 0.2381], ["O", "4c", 0.2081, 0.0447, 0.7575]], "relaxed_in": "r²SCAN", "starting_structure": "a calculated one from the Open Quantum Materials Database"}, "values": {"host_band_gap_eV": 4.16, "stable_charges": null, "transition_levels": [{"charges": "+1/-1", "above_valence_band_eV": null, "below_conduction_band_eV": null}]}, "ground_state": {"method": "r²SCAN", "program": "our DFT code", "energy_above_hull_meV_per_atom": 97, "magnetic_order": "none"}, "notes_on_the_results": {"notes": ["VASP then ran HSE06 on three of the defect's structures and on the perfect cell, with the atoms held. Those are the states that were stable in r²SCAN or might become so, and the hybrid hasn't tested any other charge. The valence-band top is the perfect cell's highest level, moved by r²SCAN's step from its k-point to the true top, and the gap of 4.2 eV is HSE06's by our DFT code. These values leave out spin–orbit coupling, which narrows the ground state's gap by 0.04 eV.", "The study in r²SCAN has these doubts. At a charge of −1, but for the move of the conduction-band bottom to HSE06's, electrons are bound hardly more deeply than in the perfect crystal, if at all, and may lie on the host. So that charge isn't counted. Whether a charge more negative than +1 is stable isn't known, since that turns on an energy that this method can't give. The hybrid ran only on its structures, so a level beside a charge of −1 isn't settled here either.", "As the Fermi level rises through the gap, the defect's charge seems to go from +1 to −1. (+1/−1) isn't settled, and came out 2.52 eV above the valence-band top and 1.64 eV below the conduction-band bottom. It takes more than one electron at once, but there the charge 0 lies 0.04 eV higher, so near that a negative U isn't shown.", "Counting from the valence-band top, the study from r²SCAN's energies, in the same gap, has (+1/−1) at 2.50 eV. Not all of that study's levels are settled.", "At a charge of +1, it has 5 O at 2.05 to 2.71 Å, where Sn had 6 O at 2.24 to 2.71 Å (of which 1 O is now 3.07 Å away), and lies 0.3 Å off the site. At a charge of −1, it has 3 O at 2.08 to 2.78 Å, where Sn had 6 O at 2.24 to 2.71 Å (of which 3 O are now 2.86 to 3.32 Å away), and lies 0.8 Å off the site.", "HSE06 often makes so wide a gap too narrow, by a few tenths of an eV or, in the widest, by over 2 eV, so levels may lie further from one edge or both than is given, and one just inside the true gap may be missed."], "on_the_method": {"known_error": "Twenty donors' levels were 0.13 eV from measured ones on average, but the eight deeper than 0.1 eV were 0.3 off and the worst 1.2."}}, "run_times": {"this_property": ["Our DFT code, r²SCAN single point (11 atoms, 75 k-points): 14 s on 4 vCPUs (Intel Xeon).", "Our DFT code, HSE06 single point (11 atoms, 36 k-points): 23 s on 16 vCPUs (AMD EPYC).", "Our DFT code, r²SCAN single point with band energies (11 atoms, 196 k-points, bands at 4 k-points): 20 s on 4 vCPUs (Intel Xeon).", "Our DFT code, r²SCAN DFPT Γ-point phonons, permittivity and Born charges with their ground state (11 atoms, 75 k-points, further k-points of its own for the field's response): 23 s on 16 vCPUs (AMD EPYC).", "pydefect, finite-size charge corrections, 12 runs: 2 to 4 s each on 4 vCPUs, summing to 30 s.", "Its runs, timed or not, include those on the perfect crystal, and the semilocal search for the defect's structures."]}}